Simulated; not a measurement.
{"formula": "GaVO4", "space_group": "Cmcm", "property": "point defect", "of": {"defect": "V vacancy"}, "method": {"name": "HSE06 supercell at one k-point, with the atoms held where r²SCAN left them after a search in PBEsol, and corrected for its size", "program": "VASP 6.6.1, with our DFT code for the band gap and the permittivities, our DFT code for the search for higher spins, and pydefect 0.10.1 for the correction", "known_error": "This sort of defect wasn't checked systematically, but donors' levels deeper than 0.1 eV were 0.3 eV from measured ones on average, and anion vacancies' 0.5 eV."}, "notes": ["Charges from +3 to −5 were calculated, in a supercell of 96 atoms whose images lie 11.2 Å apart. There, at one mean-value k-point, away from Γ, VASP relaxed 61 defect structures with PBEsol, and then, with r²SCAN, the best at each charge that the defect held. A relaxation stops, often at its first step in the second functional, once it is predicted to gain under 4 meV more in the first or 8 meV in the second, and that gain is counted. One that runs out of steps may have up to 50 meV left. The size correction (after Kumagai and Oba) uses a static permittivity of 8.9 to 12.8 by axis.", "VASP then ran HSE06 on six of the defect's structures and on the perfect cell, with the atoms held. Those are the states that were stable in r²SCAN or might become so, and the hybrid hasn't tested any other charge. The valence-band top is the perfect cell's highest level, moved by r²SCAN's step from its k-point to the true top, and the gap of 4.8 eV is HSE06's by our DFT code.", "The remaining notes are on the crystal's structure and ground state.", "In our tests on thirteen oxides of pentavalent V, the gap in r²SCAN was from 13% narrower than the measured one to 30% wider, and more often wider."], "caution": "Some of these results are doubtful; see the notes after them.", "structure": {"cell": {"a": 5.576, "b": 8.194, "c": 6.017}, "sites": [["Ga", "4a", 0, 0, 0], ["V", "4c", 0, 0.3579, 0.25], ["O", "8f", 0, 0.238, 0.0297], ["O", "8g", 0.2338, 0.9794, 0.25]], "relaxed_in": "r²SCAN", "starting_structure": "a calculated one from the Alexandria database"}, "values": {"host_band_gap_eV": 4.76, "stable_charges": [2, 1, 0, -1, -2, -3], "further_charges_may_be_stable": true, "transition_levels": [{"charges": "+2/+1", "above_valence_band_eV": 1.12, "below_conduction_band_eV": 3.64}, {"charges": "+1/0", "above_valence_band_eV": 2.7, "below_conduction_band_eV": 2.06}, {"charges": "0/-1", "above_valence_band_eV": 2.82, "below_conduction_band_eV": 1.94}, {"charges": "-1/-2", "above_valence_band_eV": 2.9, "below_conduction_band_eV": 1.86}, {"charges": "-2/-3", "above_valence_band_eV": null, "below_conduction_band_eV": null}]}, "ground_state": {"method": "r²SCAN", "program": "our DFT code", "energy_above_hull_meV_per_atom": 0, "magnetic_order": "none"}, "notes_on_the_results": {"notes": ["A hybrid can put a charge's structures and spins in another order than r²SCAN does, and tends to favour bonds between anions. So any other one that r²SCAN had relaxed was to be repeated too, if by r²SCAN's differences of energy it would come within 0.2 eV of being stable in HSE06, within 0.5 eV at a charge that HSE06 hadn't yet run, or within 0.8 eV where it has more such bonds than r²SCAN's choice. That added one run, at a charge of −1, but that changes none of the stable states.", "As the Fermi level rises through the gap, the defect's charge goes from +2 to +1, then 0, then −1, then −2, then −3. (+2/+1) lies 1.12 eV above the valence-band top and 3.64 eV below the conduction-band bottom. (+1/0) lies 2.70 eV above the valence-band top and 2.06 eV below the conduction-band bottom. (0/−1) lies 2.82 eV above the valence-band top and 1.94 eV below the conduction-band bottom. (−1/−2) lies 2.90 eV above the valence-band top and 1.86 eV below the conduction-band bottom.", "At a charge of −3, its 4 nearest O (at first 1.65 to 1.79 Å away) move by up to 0.2 Å outwards and 0.3 Å inwards, and two O have formed a bond of 1.44 Å. At a charge of −2, with one unpaired electron and 96% of the atoms' spin on two O, its 4 nearest O (at first 1.65 to 1.79 Å away) move by up to 0.2 Å outwards and 0.3 Å inwards, and two O have formed a bond of 1.34 Å. At a charge of −1, with two unpaired electrons and 83% of the atoms' spin on two O, one O atom nearby moves 1.4 Å, into the empty site, and then has 1 O at 1.27 Å. At a charge of 0, with one unpaired electron and 88% of the atoms' spin on two O, one O atom nearby moves 1.6 Å, into the empty site, and then has 2 O at 1.31 to 1.44 Å. At a charge of +1, one O atom nearby moves 1.5 Å, into the empty site, and then has 2 O at 1.37 to 1.50 Å, while one other O atom moves 1.5 Å towards the site, and 4 atoms have between them formed 3 O–O bonds of 1.37 to 1.50 Å.", "Where a closed shell's last filled and first empty orbitals lay close in energy and were at least partly localised, our DFT code relaxed it in r²SCAN both without spin and as a triplet. For the charge of −3, where they lay 0.64 eV apart, the triplet puts an electron into the conduction band, and so isn't counted as a state of the defect; its total energy is 0.66 eV higher than the closed shell's. Our DFT code then ran HSE06 on both spins, each held at its own structure in r²SCAN. In HSE06 the triplet at −3 is 0.30 eV higher than the closed shell. At the closed shell's structure instead, the triplet lies 0.83 eV higher than the closed shell. No state with opposed spins and no net moment was sought.", "At a charge of −1, HSE06 leaves a force of 1.8 eV/Å, net of any in the perfect cell, on an atom, so that state might gain up to some tenths of an eV by relaxing.", "At a charge of −3 or above, the vacancy's holes can bond the anions around it in many ways. So further starting structures brought those anions together, or moved one towards the empty site. The most promising new structures, if any, were also relaxed in r²SCAN, and count where it finds them clearly lower. A still lower one isn't ruled out. That near the conduction-band bottom, and at so high a charge, (−2/−3) may not lie in the gap at all, given the error of the correction for the cell's size.", "Each charge's spin was chosen at a k-point that splits degenerate levels, and in PBEsol unless another came close there or a triplet was run as above, so a higher one may be the true one. Only the nearest neighbours are listed, so longer bonds may be left out.", "The study in r²SCAN has these doubts, which the hybrid hasn't tested. With the Fermi level at the conduction-band bottom, Ga on V's site and a distant vacancy of Ga together cost 6.2 eV less, so there this vacancy may turn into such a pair.", "The charges 0 and −1 are stable by 0.06 eV at most, which is within this method's error, so they may not all be stable. In the study in r²SCAN, the last electron at a charge of −3 is bound hardly more deeply, if at all, than one that traps itself in the perfect crystal, which gains 0.61 eV with its self-interaction avoided. So it may belong or pass to the host, and that charge may not be stable. In such a compound of V, HSE06's gap may be too wide as well as too narrow, and the levels' depths err with it.", "Separate calculations, on this crystal or similar ones, suggest that, at a charge of −3, −4 or −5, the vacancy may have a lower structure than this search found, in which an atom of another element has left its own site for the empty one. So the values that this is estimated to change most aren't given, and others may be off by some tenths of an eV. The other values and notes are for the structures that were found, which may persist behind a barrier that wasn't calculated."]}, "run_times": {"this_property": ["Our DFT code, r²SCAN single point (12 atoms, 60 k-points): 12 s on 4 vCPUs (Intel Xeon).", "Our DFT code, HSE06 single point with band energies (12 atoms, 45 k-points, bands at 3 k-points): 28 s on 16 vCPUs (AMD EPYC).", "Our DFT code, r²SCAN single point with band energies (12 atoms, 180 k-points, bands at 4 k-points): 15 s on 4 vCPUs (Intel Xeon).", "Our DFT code, r²SCAN DFPT Γ-point phonons, permittivity and Born charges with their ground state (12 atoms, 60 k-points, further k-points of its own for the field's response): 12 s on 16 vCPUs (AMD EPYC).", "pydefect, finite-size charge corrections, 78 runs: 1 to 4 s each on 4 vCPUs, summing to 3.5 min.", "Our DFT code, r²SCAN relaxation of a supercell's atoms, to compare its spins, 2 runs (95 atoms, 1 k-point): 3.4 min (3 steps) and 27 min (spin-polarised, 4 steps) on 4 vCPUs (Intel Xeon).", "Our DFT code, HSE06 single point of a supercell, to compare its spins, 3 runs (95 atoms, 1 k-point): from 8.1 min to 37 min (spin-polarised) on 4 vCPUs (Intel Xeon), summing to 62 min.", "Its runs, timed or not, include those on the perfect crystal, and the semilocal search for the defect's structures."]}}